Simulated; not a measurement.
{"formula": "SrGe6N8", "space_group": "Imm2", "property": "Pockels effect", "method": {"name": "r²SCAN perturbation theory for χ⁽²⁾, the Raman tensors, the Born charges and the vibrations at Γ, in a clamped cell at 0 K and at low optical frequency", "program": "The DFT code, with our own scripts for combining those by Veithen, Gonze and Ghosez's formula", "known_error": "In our tests on ten bulk crystals with gaps over 1.5 eV in r²SCAN, a main entry was typically 16% from the measured one and 0.6 to 1.3 times it, but three or four times off against films of AlN and GaN, and other entries were rougher."}, "notes": ["r is in Voigt's notation, with x, y and z along a, b and c. Symmetry gives the entries that aren't listed, and all change sign in the inverted crystal.", "Each largest value is over all polarisations of the light and directions of the field. The field's sense, which isn't given, is the one that makes r positive, and its parts' signs follow that.", "A field E changes the refractive index n by −n³rE/2.", "The remaining notes are on the crystal's structure and ground state.", "The gap in r²SCAN is typically 20 to 30% too narrow, by our tests."], "values": {"largest_r_pm_per_V": 2.49, "largest_n3r_pm_per_V": 28.9, "largest_n3r_over_the_permittivity_along_the_field_pm_per_V": 2.08, "of_the_largest_r": {"light_polarised": "along b", "field": "along c", "electrons_part_pm_per_V": 0.5, "ions_part_pm_per_V": 1.99, "clamped_permittivity_along_the_field": 13.9, "vibrations_that_give_most": [{"frequency_cm-1": 80, "part_pm_per_V": 1.86, "kinetic_energy": "84% on Sr and 10% on Ge"}, {"frequency_cm-1": 339, "part_pm_per_V": 0.48, "kinetic_energy": "76% on N and 23% on Ge"}]}, "r_pm_per_V": {"r23": -2.49, "r13": -2.42, "r42": -1.27, "r33": 0.35, "r51": 0.1}, "electrons_parts_pm_per_V": {"r23": -0.5, "r13": -0.21, "r42": -0.51, "r33": 1.34, "r51": -0.2}, "ions_parts_pm_per_V": {"r23": -1.99, "r13": -2.22, "r42": -0.76, "r33": -0.99, "r51": 0.3}, "refractive_indices_for_light_polarised": {"along a": 2.212, "along b": 2.263, "along c": 2.237}}, "structure": {"cell": {"a": 8.277, "b": 9.698, "c": 5.081}, "sites": [["Sr", "2a", 0, 0, 0], ["Ge", "4d", 0, 0.3754, 0.4875], ["Ge", "8e", 0.2054, 0.3406, -0.0003], ["N", "4c", 0.1989, 0, 0.5889], ["N", "4d", 0, 0.3088, 0.1457], ["N", "8e", 0.1871, 0.3096, 0.6407]], "relaxed_in": "r²SCAN", "starting_structure": "a guess, made by putting other elements into another crystal's structure, and relaxing or resizing it with learned potentials"}, "ground_state": {"method": "r²SCAN", "program": "dft", "energy_above_hull_meV_per_atom": 0, "magnetic_order": "none"}, "notes_on_the_results": {"notes": ["The electrons' response keeps r²SCAN's own gap, which is about 3.6 eV on its k-mesh, though a mesh can miss the band edges. The cell is clamped, as above its acoustic resonances, so the part that a piezoelectric strain adds is left out.", "The product n³r is largest for about the same light and field as r.", "The ratio of n³r to the clamped permittivity along the field is largest for about the same light and field as r."]}, "run_times": {"this_property": ["r²SCAN DFPT Raman tensors and χ⁽²⁾ with their ground state (15 atoms, 3×3×3 k-mesh, 6×6×6 k-mesh for the density and further k-points of its own for the field's response): 2.4 min on 16 vCPUs (Intel Xeon).", "r²SCAN DFPT Γ-point phonons, permittivity and Born charges with their ground state (15 atoms, 45 k-points, further k-points of its own for the field's response): 34 s on 16 vCPUs (AMD EPYC).", "Together these used 47 vCPU-minutes."]}}